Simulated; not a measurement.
{"formula": "BaZn11Al", "space_group": "C2/m", "property": "electric field gradients and quadrupole couplings", "method": {"name": "r²SCAN", "program": "dft", "known_error": "In our tests on 74 crystals, 83 quadrupole couplings of various elements lay typically 10% from the measured ones, and within 25% four times in five, though small ones can be far off."}, "notes": ["The gradients are for atoms at rest. Vzz is the tensor's principal value of largest size. A coupling is the size of eQVzz/h, for the isotope's tabulated quadrupole moment Q (Stone, IAEA, INDC(NDS)-0833, 2021). A site's number counts its element's sites in the structure's order.", "At Ba, Zn1, Zn2, Zn3 and Zn4, a coarser mesh of k-points may change the gradient by up to a quarter, or by 0.04 × 10²¹ V/m² where it is small."], "caution": "Some of these results are doubtful; see the notes after them.", "values": {"sites": {"Ba": {"Vzz_1e21_V_per_m2": 4.45, "asymmetry": 0.16, "isotope": "137Ba", "quadrupole_coupling_size_MHz": 25.4, "highest_NQR_line_MHz": 12.8}, "Zn1": {"Vzz_1e21_V_per_m2": -1.03, "asymmetry": 0.74, "isotope": "67Zn", "quadrupole_coupling_size_MHz": 3.05, "highest_NQR_line_MHz": 0.842}, "Zn2": {"Vzz_1e21_V_per_m2": 0.89, "asymmetry": 0.66, "isotope": "67Zn", "quadrupole_coupling_size_MHz": 2.63, "highest_NQR_line_MHz": 0.736}, "Zn3": {"Vzz_1e21_V_per_m2": 1.53, "asymmetry": 0.4, "isotope": "67Zn", "quadrupole_coupling_size_MHz": 4.5, "highest_NQR_line_MHz": 1.31}, "Zn4": {"Vzz_1e21_V_per_m2": -2.93, "asymmetry": 0.7, "isotope": "67Zn", "quadrupole_coupling_size_MHz": 8.63, "highest_NQR_line_MHz": 2.4}, "Al": {"Vzz_1e21_V_per_m2": -0.65, "asymmetry": 0.86, "Vzz_axis": "at 41° to its shortest bond (to Zn)", "isotope": "27Al", "quadrupole_coupling_size_MHz": 2.31, "highest_NQR_line_MHz": 0.625}}}, "structure": {"cell": {"a": 5.198, "b": 12.927, "c": 6.976, "beta": 111.87}, "sites": [["Ba", "2a", 0, 0, 0], ["Zn", "2c", 0, 0, 0.5], ["Zn", "4e", 0.25, 0.25, 0], ["Zn", "8j", 0.1209, 0.378, 0.2384], ["Zn", "8j", 0.1801, 0.1793, 0.3592], ["Al", "2d", 0, 0.5, 0.5]], "relaxed_in": "r²SCAN", "starting_structure": "a calculated one from the Alexandria database"}, "ground_state": {"method": "r²SCAN", "program": "dft", "energy_above_hull_meV_per_atom": 103, "magnetic_order": "none"}, "notes_on_the_results": {"notes": ["By Löwdin's projections, Al's p orbital along the axis of Vzz holds 1.09 electrons, and the two across it 1.13 each on average. These counts move charge from anions to cations, so they compare only between sites with like neighbours, and to about 0.03 electron. In our tests an imbalance of under 0.2 electron followed the gradient poorly.", "Where the asymmetry is near 1, Vzz's sign and axis say little."]}, "run_times": {"this_property": ["r²SCAN single point with electric field gradients, 2 runs (13 atoms): 9 s (384 k-points) and 17 s (900 k-points) on 16 vCPUs (AMD EPYC).", "r²SCAN single point (13 atoms, 384 k-points): 15 s on 16 vCPUs (AMD EPYC).", "Together these used 11 vCPU-minutes."]}}